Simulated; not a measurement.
{"formula": "Ca2LaTaO6", "space_group": "Pc", "property": "band gap", "method": {"name": "HSE06, without phonons or spin–orbit coupling, but for the values that name the coupling", "program": "dft"}, "notes": ["HSE06's band edges were sought on its k-mesh, at points where the ground state's bands lie at or near their edges, and where its own levels pointed to a narrower gap. So a place that symmetry doesn't fix is usually taken from those bands, and is only rough.", "The change that spin–orbit coupling makes to the gap is from HSE06 made self-consistent with it.", "Coordinates of k are in the reciprocal axes of the conventional cell."], "structure": {"cell": {"a": 5.661, "b": 5.901, "c": 9.926, "beta": 124.64}, "sites": [["Ca", "2a", 0, 0.1954, 0], ["Ca", "2a", 0.2287, 0.2478, 0.7458], ["La", "2a", 0.4611, 0.3029, 0.4909], ["Ta", "2a", 0.7268, 0.2476, 0.2435], ["O", "2a", 0.0669, 0.068, 0.2984], ["O", "2a", 0.3899, 0.4278, 0.1931], ["O", "2a", 0.4829, 0.0307, 0.6759], ["O", "2a", 0.6167, 0.2979, 0.0162], ["O", "2a", 0.8459, 0.1951, 0.4742], ["O", "2a", 0.9691, 0.4708, 0.8132]], "relaxed_in": "r²SCAN", "starting_structure": "a calculated one from the Materials Project"}, "values": {"band_gap_eV": 5.76, "gap_type": "indirect", "valence_top_at": "near k = (0.06, 0.5, 0.14)", "conduction_bottom_at": "Γ", "least_direct_gap_eV": 5.92, "least_direct_gap_at": "Γ", "band_gap_with_spin_orbit_eV": 5.73, "least_direct_gap_with_spin_orbit_eV": 5.87}, "ground_state": {"method": "r²SCAN", "program": "dft", "energy_above_hull_meV_per_atom": 0, "band_gap_eV": 4.56, "band_gap_with_spin_orbit_eV": 4.53, "magnetic_order": "none"}, "notes_on_the_results": {"on_the_method": {"known_error": "In our tests on 35 oxides of early transition metals to which it gave over 4 eV, HSE06's gap was always wider than the measured one, mostly an edge of absorption, by 1.0 eV on average."}}, "run_times": {"this_property": ["HSE06 single point with band energies, 2 runs (20 atoms): 23 s (18 k-points, bands at 1 k-point) and 77 s (24 k-points, bands at 7 k-points) on 16 vCPUs.", "HSE06+SOC single point with band energies (20 atoms, 18 k-points, bands at 1 k-point): 1.7 min on 32 vCPUs (AMD EPYC).", "Together these used 81 vCPU-minutes."]}}